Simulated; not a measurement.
{"formula": "Ag(NH3)Br", "space_group": "P2_1/m", "property": "electric field gradients and quadrupole couplings", "method": {"name": "r²SCAN+rVV10", "program": "dft", "known_error": "In our tests on 74 crystals, 83 quadrupole couplings of various elements lay typically 10% from the measured ones, and within 25% four times in five, though small ones can be far off."}, "notes": ["The gradients are for atoms at rest. Vzz is the tensor's principal value of largest size. A coupling is the size of eQVzz/h, for the isotope's tabulated quadrupole moment Q (Stone, IAEA, INDC(NDS)-0833, 2021). A site's number counts its element's sites in the structure's order.", "Our tests had no ²H, and no ¹⁴N in a molecule. Where water or a CH₃, NH₃ or NH₄ group turns, a measured coupling is an average, and can be far smaller.", "The remaining notes are on the crystal's structure and ground state.", "r²SCAN+rVV10 puts Cu's and Ag's filled d levels too high, so such a compound's gap is typically 0.6 to 1.1 eV too narrow, and can close."], "values": {"sites": {"Ag": {"Vzz_1e21_V_per_m2": -18.5, "asymmetry": 0.33}, "N": {"Vzz_1e21_V_per_m2": -4.88, "asymmetry": 0.04, "isotope": "14N", "quadrupole_coupling_size_MHz": 2.41, "highest_NQR_line_MHz": 1.83}, "H1": {"Vzz_1e21_V_per_m2": 3.45, "asymmetry": 0.09, "isotope": "2H", "quadrupole_coupling_size_MHz": 0.238, "highest_NQR_line_MHz": 0.184}, "H2": {"Vzz_1e21_V_per_m2": 3.42, "asymmetry": 0.09, "isotope": "2H", "quadrupole_coupling_size_MHz": 0.237, "highest_NQR_line_MHz": 0.183}, "Br": {"Vzz_1e21_V_per_m2": 13.0, "asymmetry": 0.57, "Vzz_axis": "towards a neighbouring Ag", "isotope": "79Br", "quadrupole_coupling_size_MHz": 97.3, "highest_NQR_line_MHz": 51.2}}}, "structure": {"cell": {"a": 4.172, "b": 5.734, "c": 6.741, "beta": 96.37}, "sites": [["Ag", "2e", 0.1591, 0.25, 0.0269], ["N", "2e", 0.9575, 0.25, 0.3127], ["H", "2e", 0.1343, 0.25, 0.4298], ["H", "4f", 0.1835, 0.607, 0.674], ["Br", "2e", 0.5394, 0.25, 0.7561]], "relaxed_in": "r²SCAN+rVV10", "starting_structure": "a measured one from the Crystallography Open Database"}, "ground_state": {"method": "r²SCAN+rVV10", "program": "dft", "energy_above_hull_meV_per_atom": 64, "magnetic_order": "none"}, "notes_on_the_results": {"notes": ["By Löwdin's projections, Br's p orbital along the axis of Vzz holds 1.80 electrons, and the two across it 1.89 each on average. These counts move charge from anions to cations, so they compare only between sites with like neighbours, and to about 0.03 electron. In our tests an imbalance of under 0.2 electron followed the gradient poorly."]}, "run_times": {"this_property": ["r²SCAN+rVV10 single point with electric field gradients (12 atoms, 270 k-points): 6 s on 16 vCPUs (AMD EPYC).", "r²SCAN+rVV10 single point (12 atoms, 270 k-points): 8 s on 16 vCPUs (AMD EPYC).", "Together these used 3.7 vCPU-minutes."]}}